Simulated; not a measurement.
{"formula": "NbMo5", "space_group": "Cmmm", "property": "electron–phonon coupling and superconductivity", "method": {"name": "Harmonic phonons and their coupling to the electrons by linear response in r²SCAN, without spin–orbit coupling, and then the isotropic Eliashberg equations, with an assumed μ* of 0.13, the conventional value (arXiv:cond-mat/9604124), which we take at the phonons' root mean square energy", "program": "dft", "known_error": "In our tests on 39 superconductors it gave 0.3 to 5.5 times the measured transition temperature, and typically 1.3 times, on 20 its λ was typically 1.5 times the value inferred from experiment, and a few metals that hardly superconduct, or don't, got transitions of up to 12 K."}, "notes": ["The mesh of phonons stands for a supercell 13 Å wide. The electrons' smearing of 0.4 eV, with which the phonons were calculated, can hide a weak charge-density wave. For the sums over the Fermi surface, the phonons and their coupling were interpolated onto a much denser mesh.", "A transition temperature of zero means that none was found down to 0.1 K."], "caution": "Some of these results are doubtful; see the notes after them.", "values": {"electron_phonon_coupling_lambda": 0.31, "lambda_by_the_element_that_moves": {"Nb": 0.05, "Mo": 0.26}, "three_lowest_branches_share_of_lambda_percent": 17, "most_strongly_coupled_share_of_the_zone_that_gives_half_of_lambda_percent": 41, "superconducting_temperature_K": 0.0, "superconducting_temperature_at_other_mu_star_K": {"0.10": 0.18, "0.16": 0}, "superconducting_temperature_anisotropic_K": 0.0, "sommerfeld_coefficient_with_phonon_enhancement_mJ_per_K2_per_mol_of_formula_units": 9.1, "states_of_both_spins_at_fermi_level_per_eV_per_atom": 0.49, "plasma_energy_eV": 7.5, "root_mean_square_fermi_speed_1e6_m_per_s": 0.84, "coupling_weighted_logarithmic_mean_phonon_energy_meV": 23, "coupling_weighted_root_mean_square_phonon_energy_meV": 25, "lambda_times_mean_square_phonon_energy_meV2": 190, "phonon_energy_below_which_half_of_lambda_lies_meV": 24, "highest_phonon_energy_meV": 34}, "structure": {"cell": {"a": 4.487, "b": 9.526, "c": 4.487}, "sites": [["Nb", "2a", 0, 0, 0], ["Mo", "2c", 0.5, 0, 0.5], ["Mo", "4i", 0, 0.3313, 0], ["Mo", "4j", 0, 0.1682, 0.5]], "relaxed_in": "r²SCAN", "starting_structure": "a calculated one from the Alexandria database"}, "ground_state": {"method": "r²SCAN", "program": "dft", "energy_above_hull_meV_per_atom": 0, "magnetic_order": "none"}, "notes_on_the_results": {"notes": ["With an eighth of the points on the mesh for the Fermi surface, λ comes out within 1%. The full mesh's density of states is within 3% of the converged one. The phonons' own mesh wasn't refined. The phonons were calculated directly at none of the wavevectors that would double the primitive cell, so an instability there could be missed."]}, "run_times": {"this_property": ["r²SCAN single point, 2 runs (6 atoms): 7 s (96 k-points) and 20 s (972 k-points) on 4 vCPUs (Intel Xeon).", "r²SCAN relaxation (6 atoms, 420 k-points, 5 steps): 28 s on 4 vCPUs (Intel Xeon).", "r²SCAN DFPT electron–phonon coupling with its ground state, Boltzmann resistivity and Eliashberg equations (6 atoms, 6×6×6 k-mesh, 3×3×3 q-mesh, 18×18×18 fine k- and q-mesh): 9.8 min on 60 vCPUs (Intel Xeon).", "Together these used 9.9 vCPU-hours."]}}